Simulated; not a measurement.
{"formula": "AlP2O6F", "space_group": "C2/c", "property": "large polarons", "method": {"name": "r²SCAN, by Fröhlich's model and Feynman's solution of it, from the band masses, the Born charges and the vibrations at Γ", "program": "dft", "known_error": "In our tests on six simple semiconductors and halides, the electrons' coupling lay within 20% of the value that follows from measurements in five (listed by Devreese, arXiv:cond-mat/0004497) and was half of it in CuCl (whose measured phonon we took from memory), and holes, edges of d or f bands and compounds of Pb, Bi or Po weren't tested."}, "notes": ["Masses are in electron masses, at the polar phonons' energy from each band edge, and α is the Fröhlich coupling. The model leaves out short-range forces, which can trap a carrier whatever its α.", "Here k is in the reciprocal vectors of the cell that is given.", "The remaining notes are on the crystal's structure and ground state.", "The gap in r²SCAN is typically 20 to 30% too narrow, by our tests."], "caution": "Some of these results are doubtful; see the notes after them.", "values": {"electron_frohlich_coupling": null, "electron_polaron_binding_meV": null, "electron_polaron_mass_m_e": null, "hole_frohlich_coupling": null, "hole_polaron_binding_meV": null, "hole_polaron_mass_m_e": null, "mean_longitudinal_polar_phonon_meV": null}, "structure": {"cell": {"a": 10.874, "b": 11.795, "c": 4.139, "beta": 111.33}, "sites": [["Al", "4e", 0, 0.231, 0.25], ["P", "8f", 0.237, 0.4183, 0.5657], ["O", "8f", 0.1257, 0.1187, 0.366], ["O", "8f", 0.1282, 0.3412, 0.3722], ["O", "8f", 0.2168, 0.4562, 0.9073], ["F", "4e", 0, 0.7678, 0.25]], "relaxed_in": "r²SCAN", "starting_structure": "a calculated one from the Alexandria database"}, "ground_state": {"method": "r²SCAN", "program": "dft", "energy_above_hull_meV_per_atom": 89, "magnetic_order": "none"}, "notes_on_the_results": {"notes": ["A vibration at Γ is imaginary, at 302i cm⁻¹, so the crystal would distort. That vibration's kinetic energy is 65% Al and 33% F.", "ε∞ is 2.34. What follows is for the undistorted crystal, and leaves out any vibration that stays imaginary with the long wave's own field. By the others, 1/ε∞ − 1/ε₀, as a mean over directions, is 0.220. The longitudinal polar modes that screen most lie between 60 and 171 meV. Of all this, only ε∞ counts as a value.", "Electrons, at Γ: the conductivity mass is 0.54, and α uses ⟨√m⟩² = 0.54. Summed over the polar modes, α is 2.00, and with a mean phonon of 93 meV the length √(ħ/2mω) is 8.7 Å. The polaron is bound by 192 meV, and its mass is 0.79. None of these numbers for the electrons counts as a value, since the crystal would distort.", "Holes, at the zone-boundary point k = (0, 1, 0): the conductivity mass is 2.4, and α uses ⟨√m⟩² = 3.1. Summed over the polar modes, α is 4.86, and with a mean phonon of 93 meV the length √(ħ/2mω) is 3.6 Å. The polaron is bound by 487 meV, and its mass is 30. With the band's anisotropy, the coupling is taken to add to the polaron's mass as α = 6.84 would in a round band. By direction and band, the masses run from about 1.1 to 22 or more, so one mass stands for them only roughly. The polaron's mass is unsure, since at so strong a coupling it rises steeply with any error in α, and the carrier may trap itself. None of these numbers for the holes counts as a value, since the crystal would distort."]}, "run_times": {"this_property": ["r²SCAN DFPT Γ-point phonons, permittivity and Born charges with their ground state (20 atoms, 36 k-points, further k-points of its own for the field's response): 35 s on 16 vCPUs (Intel Xeon).", "r²SCAN single point with band energies, 2 runs (20 atoms, 36 k-points, bands at 105 k-points): 10 to 15 s each on 16 vCPUs (Intel Xeon).", "Together these used 16 vCPU-minutes."]}}